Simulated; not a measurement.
{"formula": "ZnIrTaO6", "space_group": "P4_2nm", "property": "band gap and magnetic moments under pressure", "method": {"name": "r²SCAN, from cells of slightly less and more volume with the shape and atoms relaxed, at 0 K", "program": "The DFT code (and the DFT code for the ground state's spin–orbit coupling)", "known_error": "In our tests of r²SCAN on nine mostly stiff crystals without moments, the gap's dE/d ln V was on average 1.0 eV from the measured one and its dE/dP 7 meV per GPa, though a soft crystal's error per GPa can be many times that, and those tests say nothing of a magnet's slopes."}, "notes": ["The slopes leave out spin–orbit coupling, which can change them.", "The remaining notes are on the crystal's structure and ground state.", "The magnetic orders were compared without spin–orbit coupling, which is strong on Ir, and can change which is lowest.", "r²SCAN can choose the wrong magnetic order, or give one to a crystal that really has none."], "caution": "Some of these results are doubtful; see the notes after them.", "values": {"gap_slope_with_pressure_meV_per_GPa": -2.8, "gap_slope_with_log_volume_eV": 0.6, "least_direct_gap_slope_with_log_volume_eV": -0.24, "log_moment_slope_with_log_volume": 0.17, "hydrostatic_bulk_modulus_GPa": 211}, "structure": {"cell": {"a": 4.644, "c": 9.282}, "sites": [["Zn", "2a", 0, 0, 0], ["Ir", "2a", 0, 0, 0.3325], ["Ta", "2a", 0, 0, 0.6649], ["O", "4c", 0.1905, 0.1905, 0.4996], ["O", "4c", 0.1996, 0.1996, 0.1742], ["O", "4c", 0.2091, 0.2091, 0.823]], "relaxed_in": "r²SCAN", "starting_structure": "a calculated one from the Alexandria database"}, "ground_state": {"method": "r²SCAN", "program": "The DFT code, and the DFT code for spin–orbit coupling, in r²SCAN's locally collinear form", "energy_above_hull_meV_per_atom": 70, "band_gap_eV": 0.32, "band_gap_with_spin_orbit_eV": 0.36, "magnetic_order": "antiferromagnetic"}, "notes_on_the_results": {"notes": ["With 1% less and more volume (steps of 0.01 in ln V), and the shape and atoms relaxed, in the same magnetic order, the pressure changes by +2.16 and −2.06 GPa, which is a bulk modulus of 211 GPa. Each 1% of volume changes a by 0.39% and c by 0.22%.", "The r²SCAN gap changes by −6 meV when squeezed and by +6 meV when stretched, so dE/d ln V is 0.60 eV and dE/dP is −2.8 meV per GPa.", "The least direct gap changes by +2 meV when squeezed and by −2 meV when stretched, so its dE/d ln V is −0.24 eV and its dE/dP is 1.1 meV per GPa.", "The integral of the spin density's size, which is 0.20 μB per atom, changes by −0.17% when squeezed and by +0.16% when stretched, so d ln m/d ln V is 0.17.", "A slope of under 1 eV in the volume is within the method's error, so even its sign is unsure.", "The remaining notes are on the crystal's structure and ground state.", "Without a U, the gap in r²SCAN of a compound with moments on an open d shell can be several times too narrow.", "By the formula's charges, its Ir has four 5d electrons, and in an octahedron spin–orbit coupling usually leaves such an ion with no moment (J = 0). So the real crystal may well have no moments on Ir, and no order of them. In our tests K₂OsBr₆ and Ba₂YIrO₆ kept their moments even with the coupling, though both are really non-magnetic (Warzanowski et al., doi:10.1103/PhysRevB.108.125120, 2023; and Hammerath et al., arXiv:1707.06027, 2017).", "The two runs' gaps are 0.36 eV with the coupling and 0.34 eV without it. The gap with the coupling is given as it stands, so its difference from the ground state's own gap includes the change of PAW data.", "With spin–orbit coupling, Ir's spin density can point many ways within each atom, and r²SCAN has no unique form for that. The run with it takes the locally collinear form, which follows the spin's direction at each point. The gap and Ir's spin can depend strongly on that choice, and on the code. The projected form, which is the DFT code's default and takes only the spin along one axis, tends to give narrower gaps, and the multicollinear form wider ones. None is known to be the most accurate."]}, "run_times": {"this_property": ["r²SCAN relaxation in a fixed cell, 5 runs (36 atoms, 100 k-points, spin-polarised): from 29 s (1 step) to 83 s (6 steps) on 16 vCPUs (AMD EPYC), summing to 3.9 min.", "r²SCAN single point with band energies, 3 runs (36 atoms, 100 k-points, bands at 32 k-points, spin-polarised): 37 to 48 s each on 16 vCPUs (AMD EPYC), summing to 2.1 min.", "Together these used 96 vCPU-minutes."]}}